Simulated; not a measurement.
{"material": "amorphous Al₇₁La₁₅Ba₁₄ oxynitride with 32% N", "nominal_atomic_percent": {"Al": 31.8, "Ba": 6.27, "La": 6.72, "N": 17.67, "O": 37.54}, "how_its_cells_were_made": "The learned potential PET-MAD-S 1.6 cooled 6 melts of about 101 atoms (starting temperature 3300 to 3900 K) at 72 to 85 K/ps, with its pressure corrected to DFT's, to 45% of their starting temperature, and then to 300 K in a few ps. VASP, in r²SCAN+rVV10 without spin, then relaxed each glass's atoms and volume at 0 K. Springs kept the hot anions from pairing. So fast a quench leaves more disorder than a real glass has, and the composition may really crystallise or unmix.", "cell": "Number 1 of 6. One cell's values scatter about the glass's.", "atoms_in_the_cell": {"Al": 33, "Ba": 6, "La": 7, "N": 18, "O": 39}, "structure": {"method": "A learned potential's quench, last relaxed in r²SCAN+rVV10 by our DFT code.", "cubic_cell_side_angstrom": 11.295, "positions_angstrom": {"Al": [[10.84, 3.06, 6.11], [9.2, 4.59, 2.03], [3.35, 9.89, 0.87], [4.56, 0.94, 6.0], [4.64, 7.11, 0.92], [3.4, 4.92, 2.88], [1.88, 0.75, 10.57], [9.79, 5.74, 7.3], [0.55, 6.49, 10.86], [7.58, 9.0, 5.37], [2.34, 3.36, 5.56], [8.95, 0.34, 7.29], [9.43, 4.82, 10.29], [6.37, 9.63, 1.92], [11.04, 8.09, 5.33], [9.68, 3.37, 8.21], [2.9, 8.21, 9.63], [2.24, 7.76, 1.67], [9.3, 6.26, 4.68], [7.26, 5.03, 7.42], [5.18, 7.15, 7.25], [7.8, 10.41, 10.03], [5.24, 0.25, 0.35], [4.52, 4.19, 6.9], [1.28, 3.83, 0.85], [7.22, 11.28, 4.56], [0.3, 4.82, 3.78], [10.79, 1.78, 10.76], [4.7, 5.68, 9.37], [3.5, 11.09, 8.81], [10.13, 10.78, 0.2], [6.25, 10.03, 7.4], [0.73, 10.32, 2.91]], "Ba": [[3.75, 8.94, 4.56], [7.53, 7.31, 10.31], [3.41, 1.47, 2.94], [9.71, 8.17, 2.17], [6.21, 2.17, 8.95], [6.13, 6.48, 4.06]], "La": [[6.21, 3.86, 1.21], [7.65, 3.03, 5.05], [1.96, 3.48, 8.9], [1.03, 11.12, 5.89], [10.96, 9.18, 8.89], [10.14, 1.59, 2.75], [1.7, 6.58, 7.18]], "N": [[11.07, 4.4, 7.4], [9.4, 2.14, 6.89], [4.2, 4.04, 8.83], [8.62, 4.86, 8.66], [3.58, 6.7, 2.46], [7.02, 9.67, 3.62], [3.38, 8.21, 0.13], [3.82, 7.12, 8.53], [2.2, 9.54, 2.25], [1.13, 2.18, 0.14], [3.56, 11.22, 10.85], [8.41, 5.45, 6.01], [6.0, 8.47, 6.28], [4.91, 0.08, 7.64], [9.26, 9.46, 10.66], [7.69, 10.64, 6.29], [11.14, 6.41, 4.5], [6.3, 3.61, 6.84]], "O": [[2.29, 1.14, 8.86], [10.69, 10.52, 1.8], [2.05, 4.32, 4.08], [1.25, 7.45, 9.56], [0.93, 0.66, 3.57], [10.48, 10.69, 7.28], [10.18, 3.18, 9.91], [5.05, 4.27, 3.15], [10.16, 6.39, 10.46], [11.07, 4.31, 2.0], [8.67, 5.91, 3.05], [2.6, 4.51, 6.79], [4.79, 10.55, 1.82], [6.75, 10.59, 0.26], [1.26, 4.91, 10.77], [10.54, 7.37, 7.2], [8.2, 3.27, 2.57], [5.55, 1.92, 0.49], [8.58, 0.98, 4.13], [6.23, 6.17, 8.35], [3.27, 0.02, 5.2], [2.42, 9.7, 8.79], [9.04, 8.03, 4.97], [11.21, 9.5, 4.23], [5.86, 1.09, 4.77], [9.51, 1.14, 0.44], [0.17, 0.03, 10.36], [4.67, 5.89, 6.09], [2.8, 3.85, 1.65], [8.45, 4.77, 0.43], [1.1, 2.24, 6.03], [10.53, 3.54, 4.44], [1.39, 8.54, 6.06], [5.24, 5.84, 11.1], [6.76, 9.43, 9.0], [8.28, 0.45, 8.97], [0.69, 7.17, 1.16], [6.15, 7.94, 1.41], [3.9, 2.63, 5.82]]}}, "density": {"method": "The volume that VASP's r²SCAN+rVV10 gave after the learned potential's quench.", "known_error": "It was 4% from the measured density (root mean square) in 45 oxide glasses and dense films.", "g_per_cm3": 4.11}, "thermal_conductivity": {"method": "Calculated by the harmonic theory of Allen and Feldman, in r²SCAN+rVV10 without spin, by our plane-wave PAW DFT code. That relaxed the cell's atoms again at its volume, to 0.003 eV/Å, and found its force constants by perturbation theory, at 500 eV and Γ. They were interpolated to 4×4×4 wavevectors, with the long-ranged forces of the Born charges. A mode's diffusivity sums its couplings to the others by the heat flux, and we gave that sum's delta function a Gaussian's standard deviation of 1.3 meV, which is four spacings of the lower half of the modes. The modes have Bose–Einstein statistics, and the structure is frozen at every temperature. Anharmonicity, the long free paths of sound waves, any electrons' heat and a film's interfaces are left out.", "known_error": "It usually reads low, and it failed its check on films. For about 55 bulk oxide glasses at room temperature, it gave a median 0.8 of the measured value, and 0.65 to 1.1 for eight in ten. About a quarter of those were measured as diffusivities, which we multiplied by our own heat capacities. For 19 oxide and nitride films the median was 0.8 too, but that range was 0.5 to 1.6, and it predicted the changes between one laboratory's films no better than assuming none. In–Zn and In–Ga–Zn oxides read 0.45 to 0.75, and no oxide of Hf or Zr could be checked. Other temperatures are nearly unchecked, and the cold values can be much lower still, as Si₃N₄'s was at 100 K.", "at_300_k_w_per_m_k": 0.774, "along_x_y_and_z_at_300_k_w_per_m_k": [0.736, 0.781, 0.805], "by_temperature_w_per_m_k": {"100 K": 0.341, "150 K": 0.501, "200 K": 0.621, "250 K": 0.71, "300 K": 0.774, "400 K": 0.857, "500 K": 0.904, "600 K": 0.933}}, "dielectric_response": {"method": "Perturbation theory in r²SCAN+rVV10 by our DFT code, on a shifted 2×2×2 mesh, with the ions' part from the harmonic modes at Γ. One soft mode can dominate that part in a cell.", "known_error": "These weren't themselves checked against measurements. In 356 oxide cells both constants were a median 2% above those of a method in VASP, whose static constant erred by about 25% against measured oxides. That one was 1.6 to 1.8 times too high for five of nine films with much La or Zr, and only 0.4 to 0.6 of the four highest measured constants, those of Nb₂O₅, SrTa₂O₆, LaLuO₃ and a bismuth borate.", "electronic_dielectric_constant": 3.62, "static_dielectric_constant": 12.6, "mean_born_charges_e": {"Al": 2.51, "Ba": 2.69, "La": 3.95, "N": -2.39, "O": -2.14}}, "run_times": ["r²SCAN+rVV10 relaxation, perturbation theory with a field and Allen–Feldman sums in our DFT code (103 atoms): 432 s on 16 vCPUs (AMD EPYC)."]}